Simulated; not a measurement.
{"formula": "SrO3", "space_group": "Aea2", "property": "electric field gradients and quadrupole couplings", "method": {"name": "r²SCAN", "program": "dft", "known_error": "In our tests on 74 crystals, 83 quadrupole couplings of various elements lay typically 10% from the measured ones, and within 25% four times in five, though small ones can be far off."}, "notes": ["The gradients are for atoms at rest. Vzz is the tensor's principal value of largest size. A coupling is the size of eQVzz/h, for the isotope's tabulated quadrupole moment Q (Stone, IAEA, INDC(NDS)-0833, 2021). A site's number counts its element's sites in the structure's order.", "The remaining notes are on the crystal's structure and ground state.", "The gap in r²SCAN is typically 20 to 30% too narrow, by our tests."], "structure": {"cell": {"a": 5.862, "b": 6.533, "c": 5.952}, "sites": [["Sr", "4a", 0, 0, 0], ["O", "4a", 0, 0, 0.4729], ["O", "8b", 0.1199, 0.1432, 0.6168]], "relaxed_in": "r²SCAN", "starting_structure": "a calculated one, made by putting other elements into a structure from the Materials Project or the Crystallography Open Database and relaxing it with the learned potential PET-OMat"}, "values": {"sites": {"Sr": {"Vzz_1e21_V_per_m2": -5.32, "asymmetry": 0.42, "isotope": "87Sr", "quadrupole_coupling_size_MHz": 39.2, "highest_NQR_line_MHz": 6.44}, "O1": {"Vzz_1e21_V_per_m2": -32.2, "asymmetry": 0.5, "Vzz_axis": "at 90° to its shortest bond (to O)", "isotope": "17O", "quadrupole_coupling_size_MHz": 19.9, "highest_NQR_line_MHz": 5.73}, "O2": {"Vzz_1e21_V_per_m2": 32.0, "asymmetry": 0.09, "Vzz_axis": "towards a neighbouring O", "isotope": "17O", "quadrupole_coupling_size_MHz": 19.8, "highest_NQR_line_MHz": 5.94}}}, "ground_state": {"method": "r²SCAN", "program": "dft", "energy_above_hull_meV_per_atom": 71, "magnetic_order": "none"}, "notes_on_the_results": {"notes": ["By Löwdin's projections, O1's p orbital along the axis of Vzz holds 1.92 electrons, and the two across it 1.18 each on average; O2's p orbital along the axis of Vzz holds 0.99 electrons, and the two across it 1.83 each on average. These counts move charge from anions to cations, so they compare only between sites with like neighbours, and to about 0.03 electron. In our tests such counts followed large changes of a gradient, but not always those of about 10%."]}, "run_times": {"this_property": ["r²SCAN single point with electric field gradients (8 atoms, 392 k-points): 10 s on 4 vCPUs (AMD EPYC).", "r²SCAN single point (8 atoms, 392 k-points): 15 s on 4 vCPUs (AMD EPYC).", "Together these used 1.7 vCPU-minutes."]}}